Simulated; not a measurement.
{"formula": "Pd(IO3)2", "space_group": "Pbca", "property": "relaxed structure and ground state", "method": {"name": "SCAN", "program": "VASP 6.6.1", "in_general": "The crystal is relaxed with density functional theory in VASP, a plane-wave PAW code, using SCAN, a meta-GGA functional, with spin. DFT starts from a learned potential's guess (PET-MAD or PET-OMat) where that lies near the starting structure, and from the starting structure too where the guess goes far. A few collinear magnetic orders are tried wherever a moment survives, and the relaxation keeps the starting symmetry unless such an order lowers it. All this is at 0 K, for perfectly ordered crystals, without zero-point energy, spin–orbit coupling, a Hubbard U or long-range dispersion forces. VASP gives the energies, forces and stresses, and our own optimiser moves the atoms and the cell, with the stress corrected for the finite cutoff."}, "values": {"volume_Å3_per_atom": 14.89, "density_g_per_cm3": 5.65, "formation_energy_eV_per_atom": -0.373, "band_gap_eV": 1.44, "least_direct_gap_eV": 1.61, "magnetic_order": "none"}, "structure": {"cell": {"a": 5.926, "b": 6.067, "c": 14.906}, "sites": [["Pd", "4a", 0, 0, 0], ["I", "8c", 0.0419, 0.0853, 0.349], ["O", "8c", 0.112, 0.6734, 0.6055], ["O", "8c", 0.1869, 0.0015, 0.4512], ["O", "8c", 0.2381, 0.7274, 0.2869]], "relaxed_in": "SCAN", "starting_structure": "a measured one from the Crystallography Open Database", "before_relaxation": {"space_group": "Pbca", "cell": {"a": 5.839, "b": 6.037, "c": 15.071}, "sites": [["Pd", "4a", 0, 0, 0], ["I", "8c", 0.0369, 0.0905, 0.3486], ["O", "8c", 0.1213, 0.6716, 0.6045], ["O", "8c", 0.1838, 0.0044, 0.448], ["O", "8c", 0.2449, 0.7341, 0.2859]]}}, "measured": ["Measured at an unlisted temperature: a = 5.839 Å, b = 6.037 Å and c = 15.071 Å (Sun et al., Inorganic Chemistry, 2010; COD 4316838). The relaxed volume is 0.9% larger. In the measured cell, the relaxed fractional coordinates put every atom within 0.06 Å of its measured place."], "notes_on_the_results": {"notes": ["Relaxed Pd(IO₃)₂: space group Pbca, 36 atoms in the primitive cell, 14.89 Å³ per atom, 5.65 g/cm³", "Neighbours: Pd has 4 O (2 at 1.99 and 2 at 2.01 Å) [PdO₄ square]. I has 3 O (2 at 1.82 and 1 at 1.85 Å) [IO₃ trigonal pyramid]. O1 has 1 I at 1.85 Å and 1 Pd at 2.01 Å (I–O–Pd 123°). O2 has 1 I at 1.82 Å and 1 Pd at 1.99 Å (I–O–Pd 138°). O3 has 1 I at 1.82 Å.", "The strongest bonds, judged by their lengths, form layers, and the shortest contact between those is I–O at 2.76 Å.", "Formation energy: −0.373 eV per atom, from fcc Pd (space group Fm-3m, ferromagnetic in SCAN, unlike the real metal), solid I₂ (space group Cmce) and O₂ molecules.", "Magnetism: no moments survive from a start with parallel spins.", "Band gap (SCAN): 1.44 eV, indirect, from the zone-boundary point k = (0.5, 0.5, 0.5) to a point near k = (0, 0.22, 0). The least direct gap is 1.61 eV, at a point near k = (0, 0.2, 0). Here k is in the reciprocal axes of the conventional cell."]}, "run_times": {"this_calculation": ["The learned potential PET-MAD, first guess at the structure, which DFT may not use (36 atoms): 17 s on 4 vCPUs (Intel Xeon).", "VASP, SCAN single point (36 atoms, 12 k-points, spin-polarised, light settings): 15 min on 4 vCPUs (Intel Xeon).", "The learned potential PET-OMat, finite-difference Hessian to precondition DFT's relaxation, 2 runs (36 atoms): 10 to 11 s each on 4 vCPUs (AMD EPYC).", "VASP, SCAN relaxation, 2 runs (36 atoms): 27 min (36 k-points, 5 steps) and 30 min (12 k-points, 10 steps) on 16 vCPUs.", "VASP, SCAN single point with band energies (36 atoms, 18 k-points, bands at 79 k-points): 33 min on 16 vCPUs (AMD EPYC).", "Together these used 25 vCPU-hours."]}}